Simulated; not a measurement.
{"formula": "Sr8Bi5Cl", "space_group": "I-4", "property": "band gap", "method": {"name": "HSE06, without phonons or spin–orbit coupling, but for the values that name the coupling", "program": "dft", "known_error": "In our tests on 56 compounds of Tl, Pb or Bi, HSE06 without spin–orbit coupling missed the measured gap by 0.5 eV on average, and was usually too wide."}, "notes": ["The change that spin–orbit coupling makes to the gap is from HSE06 made self-consistent with it.", "The gap with the coupling is the one to compare with measurement.", "In our tests on 16 gaps under 4 eV, HSE06 with the coupling was 0.2 eV narrower than measured on average, and it can be 1 eV narrower in an ionic crystal.", "The remaining notes are on the crystal's structure and ground state.", "The ground state's two gaps alone don't show whether spin–orbit coupling has inverted the bands."], "caution": "Some of these results are doubtful; see the notes after them.", "structure": {"cell": {"a": 9.995, "c": 10.17}, "sites": [["Sr", "8g", 0.0674, 0.1803, 0.2976], ["Sr", "8g", 0.0776, 0.3161, 0.9292], ["Bi", "2a", 0, 0, 0], ["Bi", "8g", 0.1299, 0.2498, 0.6152], ["Cl", "2c", 0, 0.5, 0.25]], "relaxed_in": "r²SCAN+rVV10", "starting_structure": "a calculated one from the Alexandria database"}, "values": {"band_gap_eV": 0.9, "gap_type": "direct", "valence_top_at": "Γ", "conduction_bottom_at": "Γ", "least_direct_gap_eV": 0.9, "band_gap_with_spin_orbit_eV": 0.43, "least_direct_gap_with_spin_orbit_eV": 0.43}, "ground_state": {"method": "r²SCAN+rVV10", "program": "dft", "energy_above_hull_meV_per_atom": 43, "band_gap_eV": 0.82, "band_gap_with_spin_orbit_eV": 0.42, "magnetic_order": "none"}, "notes_on_the_results": {"notes": ["In so narrow a gap the coupling may have inverted the bands, which this calculation doesn't check."]}, "run_times": {"this_property": ["HSE06 single point with band energies (14 atoms, 3×3×3 k-mesh, bands at 2 k-points): 27 s on 16 vCPUs (AMD EPYC).", "HSE06 single point (14 atoms, 2×2×2 k-mesh): 11 s on 16 vCPUs (AMD EPYC).", "HSE06+SOC single point (14 atoms, 3×3×3 k-mesh): 1.7 min on 32 vCPUs (AMD EPYC).", "Together these used 64 vCPU-minutes."]}}